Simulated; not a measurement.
{"formula": "Ta5Ga2Sn", "space_group": "Fmmm", "property": "orbital make-up of the electronic states", "method": {"name": "r²SCAN, with Löwdin's projections of the states", "program": "our DFT code", "known_error": "In our tests on 61 crystals, our DFT code and VASP agreed within 0.05 eV on a centre and 1 point on a share nine times in ten, but another choice of orbitals often changes a share by 10 to 60% of itself, and typically moves a centre by 0.1 eV, or by 0.3 for an early metal's d and 0.7 for a metal's p."}, "notes": ["Our DFT code projects the states on free atoms' orbitals, made orthogonal by Löwdin's method, and our own script averages over energy, so counts and shares are approximate.", "A shell's centre is the mean energy of the middle 80% of its filled states, over all its element's atoms, and its marks are the means around their 10% and 90% points. Its count includes its share of the bonds, so a formally empty shell has one too.", "Energies are from the Fermi level, and states are counted down to −17 eV. A shell may have gaps between its marks, so its centre is a mean and needn't be a level. Weight in a distant band can pull a mark far out, and the centre too.", "Densities of states are of both spins, and are converged to about 5%, except beside narrow peaks and in dips. Those at the Fermi level are averaged over about 0.1 eV, so beside a steep edge they take in its tail.", "The rest of the states lies in shells that aren't named, such as most elements' outer s, or in no orbital, as between the atoms. Most metals' empty p shells aren't projected on, so their neighbours' counts and shares take in part of that weight.", "These states are calculated without spin–orbit coupling, which would split Sn 5p and Ta 5d.", "The remaining notes are on the crystal's structure and ground state.", "r²SCAN puts grey tin, the reference for Sn, about 0.1 eV per atom too far below white tin, the metal (against the real difference in Mehl et al., arXiv:2010.07168). So a metal's formation energy can be about 0.1 eV too high for each Sn atom, as our fit to measured intermetallics also finds, with a wide scatter. That changes its energy above the hull only where elemental Sn is a competing phase."], "values": {"filled_shells": {"Ta 5d": {"electrons_per_atom": 4.1, "centre_eV": -2.22, "lower_mark_eV": -5.5, "upper_mark_eV": -0.5}, "Ga 4s": {"electrons_per_atom": 1.0, "centre_eV": -7.46, "lower_mark_eV": -9.6, "upper_mark_eV": -3.7}, "Ga 4p": {"electrons_per_atom": 2.4, "centre_eV": -3.35, "lower_mark_eV": -7.0, "upper_mark_eV": -1.3}, "Sn 5s": {"electrons_per_atom": 1.2, "centre_eV": -8.69, "lower_mark_eV": -10.3, "upper_mark_eV": -4.7}, "Sn 5p": {"electrons_per_atom": 2.9, "centre_eV": -3.71, "lower_mark_eV": -6.3, "upper_mark_eV": -1.6}}, "states_at_the_fermi_level_per_eV_per_atom": 0.61, "mean_states_per_eV_per_atom_in_ranges_from_the_fermi_level": {"−1.5 to 0 eV": 0.7, "−0.3 to 0 eV": 0.58, "0 to 0.3 eV": 0.58, "0 to 1.5 eV": 0.5}, "shares_at_the_fermi_level_percent": {"Ta 5d": 86, "Ga 4p": 6, "Sn 5p": 2, "Ga 4s": 1, "the rest": 5}, "states_at_the_fermi_level_per_eV_per_atom_of_its_element": {"Ta 5d": 0.84, "Ga 4s": 0.014, "Ga 4p": 0.14, "Sn 5s": 0.023, "Sn 5p": 0.11}}, "structure": {"cell": {"a": 5.15, "b": 14.565, "c": 14.807}, "sites": [["Ta", "8g", 0.2456, 0, 0], ["Ta", "16m", 0, 0.1057, 0.17], ["Ta", "16m", 0, 0.1822, 0.399], ["Ga", "8f", 0.25, 0.25, 0.25], ["Ga", "8h", 0, 0.165, 0], ["Sn", "8i", 0, 0, 0.3302]], "relaxed_in": "r²SCAN", "starting_structure": "a calculated one from the Materials Project"}, "ground_state": {"method": "r²SCAN", "program": "our DFT code", "energy_above_hull_meV_per_atom": 16, "magnetic_order": "none"}, "notes_on_the_results": {"notes": ["Within 1.5 eV of the Fermi level the density of states, per eV and atom and averaged over about 0.1 eV, is highest (1.05) at −1.25 eV. Within 1.5 eV of the Fermi level it is lowest (0.29) at +0.60 eV."]}, "run_times": {"this_property": ["Our DFT code, r²SCAN single point with density of states (16 atoms, 8×8×8 k-mesh, 14×14×14 k-mesh for the density of states): 2.6 min on 16 vCPUs (Intel Xeon)."]}}